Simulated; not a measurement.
{"formula": "Sr2CuO2Se", "space_group": "P4/mmm", "property": "band gap and magnetic moments under pressure", "method": {"name": "r²SCAN, from cells of slightly less and more volume with the shape and atoms relaxed, at 0 K", "program": "dft", "known_error": "In our tests of r²SCAN on nine mostly stiff crystals without moments, the gap's dE/d ln V was on average 1.0 eV from the measured one and its dE/dP 7 meV per GPa, though a soft crystal's error per GPa can be many times that, and those tests say nothing of a magnet's slopes."}, "notes": ["The remaining notes are on the crystal's structure and ground state.", "r²SCAN binds monovalent Cu in oxides too weakly against divalent Cu and the metal, by about 0.1 eV for each Cu atom in our test against measurement. So it makes Cu₂O unstable against CuO and Cu, though the real one is stable.", "r²SCAN can choose the wrong magnetic order, or give one to a crystal that really has none."], "caution": "The crystal's structure or ground state is in some doubt; see the notes after the results.", "values": {"gap_slope_with_pressure_meV_per_GPa": 76.3, "gap_slope_with_log_volume_eV": -5.86, "least_direct_gap_slope_with_log_volume_eV": -5.86, "log_moment_slope_with_log_volume": 0.1, "hydrostatic_bulk_modulus_GPa": 76.8}, "structure": {"cell": {"a": 3.917, "c": 6.933}, "sites": [["Sr", "2g", 0, 0, 0.2421], ["Cu", "1c", 0.5, 0.5, 0], ["O", "2f", 0, 0.5, 0], ["Se", "1d", 0.5, 0.5, 0.5]], "relaxed_in": "r²SCAN", "starting_structure": "a calculated one from the Materials Project"}, "ground_state": {"method": "r²SCAN", "program": "dft", "energy_above_hull_meV_per_atom": 24, "band_gap_eV": 0.38, "magnetic_order": "antiferromagnetic"}, "notes_on_the_results": {"notes": ["With 1% less and more volume (steps of 0.01 in ln V), and the shape and atoms relaxed, in the same magnetic order, the pressure changes by +0.78 and −0.75 GPa, which is a bulk modulus of 76.8 GPa. Each 1% of volume changes a by 0.24% and c by 0.51%.", "The r²SCAN gap changes by +59 meV when squeezed and by −59 meV when stretched, so dE/d ln V is −5.86 eV and dE/dP is 76.3 meV per GPa.", "The gap stays direct, so the least direct gap has nearly the same slope.", "The integral of the spin density's size, which is 0.11 μB per atom, changes by −0.11% when squeezed and by +0.10% when stretched, so d ln m/d ln V is 0.10.", "The remaining notes are on the crystal's structure and ground state.", "Without a U, the gap in r²SCAN of a compound with moments on an open d shell can be several times too narrow."]}, "run_times": {"this_property": ["r²SCAN relaxation in a fixed cell, 5 runs (12 atoms, 200 k-points, spin-polarised): from 6 s (2 steps) to 18 s (1 step) on 16 vCPUs, summing to 53 s.", "r²SCAN single point with band energies, 3 runs (12 atoms, 200 k-points, spin-polarised): from 7 s to 9 s (both of those: bands at 40 k-points) on 16 vCPUs (AMD EPYC), summing to 24 s.", "Together these used 21 vCPU-minutes."]}}